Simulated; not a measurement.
{"formula": "K3Sm2SbTe6", "space_group": "C2/m", "property": "Mössbauer parameters", "of": {"nucleus": "121Sb"}, "method": {"name": "r²SCAN+rVV10", "program": "our DFT code", "known_error": "In our tests its isomer shifts missed 16 measured ones by 0.5 mm/s on average, and its quadrupole couplings missed 83 measured ones of various elements, three of them Sb's, by 10% in the median."}, "notes": ["The parameters are for atoms at rest. Velocities are for the γ ray of 37.13 keV. The coupling is eQVzz, for the ground level's tabulated quadrupole moment Q of −543 mb (Stone, IAEA, INDC(NDS)-0833, 2021).", "The isomer shift is against InSb, from the density at the nucleus by a straight line that is fitted to the measured shifts of 16 sites. In our tests that line put InSb itself at +0.47 mm/s, and not at zero. How well it ranks similar crystals hasn't been tested. Any hyperfine field from the 4f moments of Sm is left out.", "Spin–orbit coupling is left out, which can move the gradients at and beside Sb and Te. In our tests it moved some heavy elements' by next to nothing, and Bi's in Bi₂Se₃ by over half.", "The remaining notes are on the crystal's structure and ground state.", "Sm is calculated as trivalent, with its 4f electrons held in the core, so their moment and levels are left out. Its PAW file is pslibrary's, regenerated with an added f projector that was set by agreement with VASP.", "Sm's empty 4f level may really lie below the conduction band, and narrow the gap.", "The gap in r²SCAN+rVV10 is usually too narrow, unless a real 4f level lies inside it.", "With spin–orbit coupling a gap in r²SCAN+rVV10 is usually too narrow, so it needn't be nearer the real one than the gap without.", "The ground state's values with spin–orbit coupling are our DFT code's without it, plus the changes that VASP finds in r²SCAN, since our DFT code can't add it with our PAW files that hold 4f electrons in the core."], "caution": "The crystal's structure or ground state is in some doubt; see the notes after the results.", "structure": {"cell": {"a": 7.831, "b": 13.562, "c": 8.501, "beta": 107.89}, "sites": [["K", "2a", 0, 0, 0], ["K", "4g", 0, 0.3323, 0], ["Sm", "4h", 0, 0.1665, 0.5], ["Sb", "2d", 0, 0.5, 0.5], ["Te", "4i", 0.2435, 0, 0.7128], ["Te", "8j", 0.2347, 0.3361, 0.7126]], "relaxed_in": "r²SCAN+rVV10", "starting_structure": "a calculated one from the Alexandria database"}, "values": {"sites": {"Sb": {"isomer_shift_mm_per_s": -7.13, "quadrupole_coupling_mm_per_s": 1.43, "Vzz_1e21_V_per_m2": -3.26, "asymmetry": 0.01, "Vzz_axis": "at 55° to its shortest bond (to Te)"}}}, "ground_state": {"method": "r²SCAN+rVV10", "program": "our DFT code", "energy_above_hull_meV_per_atom": 5, "magnetic_order_without_4f_moments": "none"}, "notes_on_the_results": {"notes": ["By Löwdin's projections, Sb's valence shell holds 1.95 s and 2.55 p electrons, of which the p orbital along the axis of Vzz holds 0.88 electrons, and the two across it 0.84 each on average. These counts move charge from anions to cations, so they compare only between sites with like neighbours, and to about 0.03 electron. In our tests an imbalance of under 0.2 electron followed the gradient poorly. In a few test crystals an s electron was worth about −19 mm/s of shift, and a p electron +1.", "The remaining notes are on the crystal's structure and ground state.", "The ground state's band edges weren't searched for again with spin–orbit coupling, so its gap with that may be too wide."]}, "run_times": {"this_property": ["Our DFT code, r²SCAN+rVV10 single point with electric field gradients (12 atoms, 100 k-points): 9 s on 16 vCPUs (AMD EPYC).", "Our DFT code, r²SCAN+rVV10 single point (12 atoms, 100 k-points): 9 s on 16 vCPUs (AMD EPYC).", "Together these used 4.8 vCPU-minutes."]}}